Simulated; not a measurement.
{"formula": "YTi2Pd8", "space_group": "C2/m", "property": "electric field gradients and quadrupole couplings", "method": {"name": "r²SCAN", "program": "our DFT code", "known_error": "In our tests on 74 crystals, 83 quadrupole couplings of various elements lay typically 10% from the measured ones, and within 25% four times in five, though small ones can be far off."}, "notes": ["The gradients are for atoms at rest. Vzz is the tensor's principal value of largest size. A coupling is the size of eQVzz/h, for the isotope's tabulated quadrupole moment Q (Stone, IAEA, INDC(NDS)-0833, 2021). A site's number counts its element's sites in the structure's order."], "caution": "Some of these results are doubtful; see the notes after them.", "values": {"sites": {"Y": {"Vzz_1e21_V_per_m2": 2.64, "asymmetry": 0.71}, "Ti": {"Vzz_1e21_V_per_m2": -0.73, "asymmetry": 0.6, "Vzz_axis": "at 73° to its shortest bond (to Pd)", "isotope": "49Ti", "quadrupole_coupling_size_MHz": 4.39, "highest_NQR_line_MHz": 0.905}, "Pd1": {"Vzz_1e21_V_per_m2": 5.74, "asymmetry": 0.7, "isotope": "105Pd", "quadrupole_coupling_size_MHz": 91.6, "highest_NQR_line_MHz": 25.5}, "Pd2": {"Vzz_1e21_V_per_m2": 4.61, "asymmetry": 0.31, "isotope": "105Pd", "quadrupole_coupling_size_MHz": 73.5, "highest_NQR_line_MHz": 21.7}, "Pd3": {"Vzz_1e21_V_per_m2": -11.9, "asymmetry": 0.53, "isotope": "105Pd", "quadrupole_coupling_size_MHz": 190, "highest_NQR_line_MHz": 54.3}, "Pd4": {"Vzz_1e21_V_per_m2": 5.4, "asymmetry": 0.67, "isotope": "105Pd", "quadrupole_coupling_size_MHz": 86.2, "highest_NQR_line_MHz": 24.1}}}, "structure": {"cell": {"a": 14.25, "b": 3.982, "c": 6.529, "beta": 108.4}, "sites": [["Y", "2a", 0, 0, 0], ["Ti", "4i", 0.2794, 0, 0.3335], ["Pd", "4i", 0.1062, 0, 0.4675], ["Pd", "4i", 0.1833, 0, 0.9166], ["Pd", "4i", 0.3484, 0, 0.7847], ["Pd", "4i", 0.4554, 0, 0.2843]], "relaxed_in": "r²SCAN", "starting_structure": "a calculated one from the Alexandria database"}, "ground_state": {"method": "r²SCAN", "program": "our DFT code", "energy_above_hull_meV_per_atom": 76, "magnetic_order": "none"}, "notes_on_the_results": {"notes": ["The gradient at Pd1, Pd2, Pd3 and Pd4 is what is left of large parts that cancel. In our repeats of gradients over 0.3 × 10²¹ V/m² that passed our other checks, our DFT code's and VASP's sizes differed by over a quarter at 3 of 36 sites of Pd and 12 of 55 of Pt.", "At Y, Pd1, Pd2, Pd3 and Pd4, a coarser mesh of k-points may change the gradient by up to a quarter, or by 0.04 × 10²¹ V/m² where it is small."]}, "run_times": {"this_property": ["Our DFT code, r²SCAN single point with electric field gradients, 2 runs (11 atoms): 22 s (540 k-points) and 53 s (1,152 k-points) on 16 vCPUs (Intel Xeon)."]}}